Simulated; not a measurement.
{"formula": "Sr2Ag5Ga3", "space_group": "P-4m2", "property": "orbital make-up of the electronic states", "method": {"name": "r²SCAN, with Löwdin's projections of the states", "program": "our DFT code", "known_error": "In our tests on 61 crystals, our DFT code and VASP agreed within 0.05 eV on a centre and 1 point on a share nine times in ten, but another choice of orbitals often changes a share by 10 to 60% of itself, and typically moves a centre by 0.1 eV, or by 0.3 for an early metal's d and 0.7 for a metal's p."}, "notes": ["Our DFT code projects the states on free atoms' orbitals, made orthogonal by Löwdin's method, and our own script averages over energy, so counts and shares are approximate.", "A shell's centre is the mean energy of the middle 80% of its filled states, over all its element's atoms, and its marks are the means around their 10% and 90% points. Its count includes its share of the bonds, so a formally empty shell has one too.", "Energies are from the Fermi level, and states are counted down to −12 eV, or −17 for Ga 4s and Ga 4p. A shell may have gaps between its marks, so its centre is a mean and needn't be a level. Weight in a distant band can pull a mark far out, and the centre too.", "Densities of states are of both spins, and are converged to about 5%, except beside narrow peaks and in dips. Those at the Fermi level are averaged over about 0.1 eV, so beside a steep edge they take in its tail.", "The rest of the states lies in shells that aren't named, such as most elements' outer s, or in no orbital, as between the atoms. Most metals' empty p shells aren't projected on, so their neighbours' counts and shares take in part of that weight.", "The empty d shell of Sr is projected on for the shares, and not for the counts.", "The d shell of Sr is wide enough to take in part of the neighbours' states, so its weight at the Fermi level can be too high."], "values": {"filled_shells": {"Ag 4d": {"electrons_per_atom": 9.9, "centre_eV": -4.95, "lower_mark_eV": -5.8, "upper_mark_eV": -3.8}, "Ga 4s": {"electrons_per_atom": 1.3, "centre_eV": -6.44, "lower_mark_eV": -9.1, "upper_mark_eV": -2.2}, "Ga 4p": {"electrons_per_atom": 2.6, "centre_eV": -2.7, "lower_mark_eV": -6.8, "upper_mark_eV": -0.5}}, "states_at_the_fermi_level_per_eV_per_atom": 0.27, "mean_states_per_eV_per_atom_in_ranges_from_the_fermi_level": {"−1.5 to 0 eV": 0.37, "−0.3 to 0 eV": 0.34, "0 to 0.3 eV": 0.26, "0 to 1.5 eV": 0.39}, "shares_at_the_fermi_level_percent": {"Ga 4p": 37, "Sr 4d": 22, "Ag 4d": 7, "Ga 4s": 4, "the rest": 30}, "states_at_the_fermi_level_per_eV_per_atom_of_its_element": {"Sr 4d": 0.3, "Ag 4d": 0.038, "Ga 4s": 0.038, "Ga 4p": 0.33}}, "structure": {"cell": {"a": 4.378, "c": 11.539}, "sites": [["Sr", "2g", 0, 0.5, 0.2597], ["Ag", "1a", 0, 0, 0], ["Ag", "1b", 0.5, 0.5, 0], ["Ag", "1c", 0.5, 0.5, 0.5], ["Ag", "2g", 0, 0.5, 0.8514], ["Ga", "1d", 0, 0, 0.5], ["Ga", "2g", 0, 0.5, 0.6274]], "relaxed_in": "r²SCAN", "starting_structure": "a calculated one from the Alexandria database"}, "ground_state": {"method": "r²SCAN", "program": "our DFT code", "energy_above_hull_meV_per_atom": 35, "magnetic_order": "none"}, "notes_on_the_results": {"notes": ["Within 1.5 eV of the Fermi level the density of states, per eV and atom and averaged over about 0.1 eV, is highest (0.48) at +0.50 eV. Within 1.5 eV of the Fermi level it is lowest (0.26) at +0.15 eV."]}, "run_times": {"this_property": ["Our DFT code, r²SCAN single point with density of states, 2 runs (10 atoms, 192 k-points, 1,350-point k-mesh for the density of states): 32 to 39 s each on 16 vCPUs (AMD EPYC).", "Of these, the runs added for the analysis of the shells (methods run: r²SCAN) used 8.5 vCPU-minutes.", "Of these, the runs added for the analysis of the Fermi level (methods run: r²SCAN) used 10 vCPU-minutes.", "A calculation may also rest on runs that weren't added for it."]}}